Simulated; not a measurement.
{"formula": "Sr2SnS3", "space_group": "C2/c", "property": "band gap under pressure", "method": {"name": "r²SCAN+rVV10, from cells of slightly less and more volume with the shape and atoms relaxed, at 0 K", "program": "dft", "known_error": "In our tests of r²SCAN on nine mostly stiff crystals without moments, the gap's dE/d ln V was on average 1.0 eV from the measured one and its dE/dP 7 meV per GPa, though a soft crystal's error per GPa can be many times that."}, "notes": ["The slopes leave out spin–orbit coupling, which can change them.", "The remaining notes are on the crystal's structure and ground state.", "The gap in r²SCAN+rVV10 is typically 20 to 30% too narrow, by our tests."], "caution": "Some of these results are doubtful; see the notes after them.", "values": {"gap_slope_with_pressure_meV_per_GPa": null, "gap_slope_with_log_volume_eV": null, "least_direct_gap_slope_with_log_volume_eV": 3.29, "hydrostatic_bulk_modulus_GPa": 51.0}, "structure": {"cell": {"a": 13.337, "b": 5.998, "c": 8.417, "beta": 108.39}, "sites": [["Sr", "8f", 0.1659, -0.0001, 0.083], ["Sn", "4e", 0, 0.4942, 0.25], ["S", "4e", 0, 0.06, 0.25], ["S", "8f", 0.1665, 0.4995, 0.0833]], "relaxed_in": "r²SCAN+rVV10", "starting_structure": "a calculated one from the Alexandria database"}, "ground_state": {"method": "r²SCAN+rVV10", "program": "dft", "energy_above_hull_meV_per_atom": 43, "band_gap_eV": 2.19, "band_gap_with_spin_orbit_eV": 2.17, "magnetic_order": "none"}, "notes_on_the_results": {"notes": ["With 2% less and more volume (steps of 0.02 in ln V), and the shape and atoms relaxed, the pressure changes by +1.06 and −0.97 GPa, which is a bulk modulus of 51.0 GPa. Each 1% of volume changes a by 0.32%, b by 0.35% and c by 0.34%, and the angles too.", "The r²SCAN+rVV10 gap changes by −110 meV when squeezed and by +83 meV when stretched. Those make no single slope, as the bottom of the conduction bands moves to another k-point when stretched. The squeezed side alone gives a dE/d ln V of 5.52 eV and the stretched side 4.16, and neither counts as a result.", "The least direct gap changes by −66 meV when squeezed and by +66 meV when stretched, so its dE/d ln V is 3.29 eV and its dE/dP is −64.6 meV per GPa.", "Its elastic constants didn't settle whether the structure is mechanically stable, and these results are for it with its symmetry kept."]}, "run_times": {"this_property": ["r²SCAN+rVV10 relaxation in a fixed cell, 7 runs (12 atoms, 135 k-points): from 11 s (4 steps) to 26 s (3 steps) on 16 vCPUs, summing to 2.1 min.", "r²SCAN+rVV10 single point with band energies, 3 runs (12 atoms, bands at 52 k-points): from 5 s (30 k-points) to 11 s (36 k-points) on 16 vCPUs, summing to 25 s.", "Together these used 40 vCPU-minutes."]}}